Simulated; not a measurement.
{"formula": "NiPSe", "space_group": "P2_13", "property": "relaxed structure and formation energy", "method": {"name": "r²SCAN", "program": "dft", "known_error": "On compounds other than oxides and halides in our tests, it missed measured formation enthalpies by 0.06 eV per atom and volumes by 1.6% on average. Its competing phases and elements may have used any of our builds. Put on one zero, their energies agreed within 0.13 meV per atom in nine of ten, but about one magnetic run in fifty ended in another state."}, "notes": ["A learned potential took the relaxation's first steps, and DFT finished it. No distortion of lower symmetry was looked for, except any that an order of spins or orbitals brings, so the crystal may be unstable against one.", "The hull is built from a list of measured and predicted phases of these elements, in the same method. Most of those were relaxed by a learned potential and then loosely by DFT, which in a few left the potential's cell as it was.", "In our tests the cohesive energies of 22 transition metals missed by 0.4 eV per atom on average, and a compound carries its elements' errors in proportion.", "The states at the Fermi level are averaged over about 0.1 eV."], "structure": {"cell": {"a": 5.698}, "sites": [["Ni", "4a", 0.0145, 0.0145, 0.0145], ["P", "4a", 0.6163, 0.6163, 0.6163], ["Se", "4a", 0.3818, 0.3818, 0.3818]], "relaxed_in": "r²SCAN", "before_relaxation": {"source": "a calculated one from the Alexandria database", "space_group": "P2_13", "cell": {"a": 5.723}, "sites": [["Ni", "4a", 0.015, 0.015, 0.015], ["P", "4a", 0.617, 0.617, 0.617], ["Se", "4a", 0.381, 0.381, 0.381]]}}, "values": {"formation_energy_eV_per_atom": -0.321, "energy_above_hull_meV_per_atom": 60, "cohesive_energy_eV_per_atom": 3.84, "band_gap_eV": 0.0, "states_at_fermi_level_per_eV_per_atom": 0.54, "unenhanced_sommerfeld_coefficient_mJ_per_K2_per_mol_of_atoms": 1.26, "density_g_per_cm3": 6.06, "volume_Å3_per_atom": 15.42, "magnetic_order": "none", "dimensions_of_bonding": 3, "is_polar": false, "nearest_neighbours_Å": {"Ni–P": 2.31, "P–Se": 2.31}, "neighbours": {"Ni": "3 P at 2.31 Å and 3 Se at 2.45 Å [NiP₃Se₃ octahedron, angles 85 to 98°]", "P": "3 Ni at 2.31 Å and 1 Se at 2.31 Å", "Se": "1 P at 2.31 Å and 3 Ni at 2.45 Å"}, "shortest_distances_of_other_pairs_Å": {"Ni–Ni": 3.92}, "lowest_mixture_of_other_formulas": [{"formula": "NiSe2", "space_group": "Pa-3", "share_of_atoms": 0.5, "formation_energy_eV_per_atom": -0.325, "structure_is_from": "the Materials Project"}, {"formula": "NiP2", "space_group": "Pnnm", "share_of_atoms": 0.5, "formation_energy_eV_per_atom": -0.436, "structure_is_by_analogy": true}], "energy_above_that_mixture_meV_per_atom": 60}, "notes_on_the_results": {"notes": ["Through its 3 Se, Ni shares corners with 6 Ni (Ni–Se–Ni 116°). That count leaves out P.", "The formation energy is relative to ferromagnetic fcc Ni, black P (measured enthalpies usually start from red P or else from white P, which lies higher) and trigonal Se.", "Another structure of this formula, one built by analogy with a form of PdPSe, in space group Pbcn, lies 31 meV per atom below the crystal. That structure has a formation energy of −0.353 eV per atom and 17.8 Å³ per atom, and is listed with 24 atoms in its primitive cell. On its own mesh of k-points, that structure's gap is 0.6 eV in r²SCAN (a full calculation, which looks between those k-points, may find it up to 1 eV narrower, or closed).", "The NiP₂ in the mixture lies 20 meV per atom below a measured form, which is in space group C2/c (COD 1526196).", "The relaxed crystal is itself among the listed phases, one built by analogy with a form of NiPS.", "No lower state came from starting with parallel or opposed spins. The relaxation ended with a net 0.13 μB in its cell of 12 atoms, which counts as only a trace, so the final run had no spin."]}, "run_times": {"relaxation_and_ground_state": ["The learned potential PET-OMat, first guess at the structure, which DFT may not use (12 atoms): 11 s on 4 vCPUs (Intel Xeon).", "r²SCAN single point, 7 runs (12 atoms): from 13 s (250 k-points, light settings) to 24 s (250 k-points, spin-polarised, light settings) on 4 vCPUs, summing to 2.1 min.", "r²SCAN single point, 5 runs (spin-polarised, light settings): from 25 s to 60 s (both of those: 24 atoms, 128 k-points) on 16 vCPUs, summing to 3.1 min.", "r²SCAN relaxation, 2 runs (12 atoms, 250 k-points, spin-polarised, 5 steps): 16 to 26 s each on 16 vCPUs (Intel Xeon).", "r²SCAN single point with band energies (12 atoms, 250 k-points, bands at 69 k-points): 36 s on 4 vCPUs (Intel Xeon).", "Together these used 73 vCPU-minutes."]}}